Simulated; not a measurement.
{"film": "amorphous In–Ga–Zn oxide (In:Ga:Zn = 2:3:1)", "defect": "one added H", "series": "Added H atoms in amorphous In–Ga–Zn oxide (In:Ga:Zn = 2:3:1), from site to site", "method": "Plane-wave PAW DFT in our DFT code, at the one k-point (¼, ¼, ¼) and at the film's own fixed lattice. r²SCAN found the structures, with the middle of a smooth cutoff at 330 eV in the searches and then at 540 eV. HSE06, DD-PBE0 and HISS are single points at those structures, at 510 eV. DD-PBE0 has 1/ε∞ = 0.282 of exact exchange, by the film's calculated ε∞, and HISS is a double range-separated hybrid. An even number of electrons was relaxed without spin, and then tested for a lower magnetic state in r²SCAN, but in the hybrids only at saddles with a narrow gap. \"HSE06, relaxed\" is no single point, but has each structure converged again in HSE06. At each charge DFT relaxed starting structures about the site, and for a full shell that stayed there a learned potential proposed more. The lowest form at the site was taken, which needn't be the lowest in the cell. Where hops were searched, it then settled, step by step, into any lower minimum that it reaches with its electrons kept, either over less than 0.2 eV or, if that minimum is no hop away, by a way no higher than its lowest hop. Values are for the settled form unless they say otherwise. H was searched throughout one sphere, of radius 3.5 Å about an O, so its forms lie at different places. At +1 it's a hydroxyl. At −1 it was searched as H⁻ on metal, and separately as a hydroxyl beside two electrons that metals trap within 4.2 Å of the H, and a level takes the lower of those in each method unless it says otherwise. That second search mostly began by drawing two metals together as the O between them made way. It had no learned potential, hops or settling, so how fast its form arises is unknown, and charge 0 wasn't started from it. A hop moves an O or H by over 1.5 Å to another site, or changes what an H is bonded to. It keeps any trapped electrons at every minimum and saddle on its way, and in r²SCAN has a barrier back of at least 0.15 eV. Its barrier is r²SCAN's highest saddle over the start, with no zero-point energy or correction for images. Where it has several, those within 0.1 eV of that one were tested too, and some lower ones, as where its prefactor is large. Its rate adds the waiting time over any of them that lengthens the wait by a quarter or more in some method. An untested one may still be the slowest. A rate is along that one way, and counts no time in any minimum but the start. A hop's end may fall further. A single hop may be undone, so these aren't the activation energies of diffusion. Climbing-image nudged elastic bands (NEBs) ran towards the likeliest neighbouring minima. A saddle was sought at each hump, and any that converged was relaxed down both sides, until saddles, or NEBs with no hump, joined the two ends, or a few rounds had run. The lowest hops found are given, with each sort of end in turn. Rates are from harmonic transition-state theory with quantum modes and no thermal expansion, times Skodje and Truhlar's tunnelling factor for a parabolic barrier. A prefactor is one saddle's rate divided by exp(−barrier/kT), so it includes the zero-point energy, which the barrier leaves out. Every method's rate has r²SCAN's prefactor, in which any other mode within 15 cm⁻¹ of zero counts as 15. The modes are the whole cell's, at the lower cutoff. Structures and charges are r²SCAN's. In, Ga and Zn count as bonded to O within 2.65, 2.35 and 2.5 Å, and to H within 2.45, 2.2 and 2.25. A bond to O is broken or made if it passes that by 0.15 Å on both sides. Coordinates are in Å from the O, the vacant site, the H or the middle of two H.", "film's_making": "The film is modelled by 8 cubic, periodic and stoichiometric cells of 174 atoms, with no surface and no hydrogen of their own. A learned potential cooled each from a melt, at 10 K/ps from 1,900 to 700 K, at no pressure. r²SCAN relaxed the cells to zero pressure, though a cube keeps a shear stress of about 1 GPa, and aged them: it put a vacancy (neutral, and +2) or a proton at each O, or a hydride beside each metal atom, relaxed, undid that and relaxed again, and kept any form that was over 0.04 eV lower with no O–O or metal–metal bond. A wider search can still find lower ones. A sputtered or ALD film isn't made so, and its structure may differ.", "known_errors": "At 34 sites r²SCAN's search was repeated with twice the effort and another seed. Of their 50 lowest barriers, 37 stayed within 0.05 eV. The rest moved by a median of 24%, and three several-fold, mostly as the defect began in another form. At the full cutoff and with opposite finite differences, 12 hops' r²SCAN prefactors moved by 0.08 of a decade (root mean square; 20%), but the harmonic approximation itself wasn't tested. Converged again in cells eight times as large, in r²SCAN at the lower cutoff, 61 barriers moved by 0.10 eV (root mean square; 12% of their mean), and most where the defect rearranges the film widely. Nine more had saddles whose filled level lay over r²SCAN's conduction edge or within 0.3 eV of it, and at least four of those ionised. Even with their electrons kept at the defect, the nine fell by 25% on average (17% in HSE06 at those structures), and two by over 75%. At the same structures, 31 r²SCAN barriers differed in VASP by 0.05 eV (root mean square; 6%). Against the RPA at the same structures, 36 barriers of defects with H were on average 12% lower in r²SCAN, and 7 to 8% in HSE06 and DD-PBE0, while HISS's scattered by 12%. For 24 of bare vacancies, the root mean square difference was 5% in HSE06 and DD-PBE0, 10% in r²SCAN and 14% in HISS. ", "lab_check": "We found no measurement of single hops in a film, or of H⁻'s, so only H⁺'s long-range diffusion was tested. For H⁺ in crystalline In₂O₃, HSE06's diffusivity at 450 °C was 6 times the measured one, within our bar of 30 times, but its activation energy was 44% (0.21 eV) too high, which misses our bar of 25%. In amorphous InGaZnO₄, HSE06's diffusivity (a geometric mean of eight cells) was off from four measured ones by a factor of 12 (from the logarithms' root mean square), within the bar of 30, being about 12 times too low at 100 °C and 19 times too high at 400. Its activation energy was 54% (0.44 eV) over the slope through those four, which misses the bar of 25%, and the other methods' were 46 to 68% over. The search was widened after the first comparison, in which HSE06 had a factor of 14 and 61%. The four are from one study, by way of a later paper's figure, of films rich in H whose ratio we took to be 1:1:1, and don't lie on one line: deuterium's slope up to 200 °C is 0.89 eV, and H's from 300 °C is 1.29. In crystalline ZnO, where we set no bar as measured slopes disagree, HSE06's diffusivity at 300 °C was about 85 times two measured ones, which traps may lower. Models of films' anneals and transistors' drift that were built on like calculations have missed their tests against measurements.", "cell": {"atoms": "In24 Ga36 Zn12 O102", "side_Å": 12.95, "film's_density_g/cm³": 5.81}, "site": "cell 5, site 104, an O that was chosen at random, apart from its cell's others", "charges": [{"charge": "+1", "start": {"hydrogen_is": "a hydroxyl", "hydrogen": [{"nearest_O_Å": 0.989, "next_O_Å": 1.82, "between_those_O_Å": 2.78, "nearest_O's_metals": "Ga at 2.10 Å (6 O), In at 2.29 Å (6 O), Zn at 2.32 Å (5 O)", "Bader_charge_e": 0.62}]}, "search": "20 relaxations at neighbouring places, 34 NEBs and 38 saddles", "hops": [{"hop": "the proton moves to another O", "saddles_on_the_way": 1, "H_moves_Å": [0.55], "film's_change": {"furthest_move": "Ga by 0.40 Å", "bonds_broken": "1 Ga–O", "bonds_made": "1 Zn–O"}, "saddle": {"its_unstable_mode_moves_most": "H", "hydrogen": [{"nearest_O_Å": 1.192, "next_O_Å": 1.26, "between_those_O_Å": 2.45, "nearest_O's_metals": "Ga at 2.05 Å (6 O), Zn at 2.13 Å (4 O), In at 2.24 Å (6 O)", "Bader_charge_e": 0.62}], "atoms_within_3.5_Å_of_the_moving_H_xyz": "H 0.00 0.00 0.00; O 0.04 -1.17 0.20; O -0.21 1.23 -0.19; Zn -0.16 -1.85 -1.81; Ga -0.46 -1.36 2.18; In -1.40 1.61 1.58; Zn 0.43 1.27 -2.33; O -2.13 -0.41 1.66; O 0.29 0.54 2.67; O 2.19 0.83 -1.67; O -0.61 -0.33 -2.92; In 2.00 -2.22 0.49; In 1.06 3.01 0.09; In -2.76 -1.64 -0.01; Ga 2.09 0.84 2.30; O 2.96 -0.42 1.27; O 1.75 -2.38 -1.63", "imaginary_wavenumber_cm⁻¹": 785}, "end": {"hydrogen_is": "a hydroxyl", "hydrogen": [{"nearest_O_Å": 1.002, "next_O_Å": 1.66, "between_those_O_Å": 2.64, "nearest_O's_metals": "In at 2.19 Å (6 O), In at 2.23 Å (6 O), Zn at 2.32 Å (5 O)", "Bader_charge_e": 0.63}]}, "end_over_the_start_eV": {"r²SCAN": 0.12, "HSE06": 0.12, "DD-PBE0": 0.11, "HISS": 0.09, "HSE06, relaxed": 0.12}, "barrier_eV": {"r²SCAN": 0.29, "HSE06": 0.32, "DD-PBE0": 0.34, "HISS": 0.38, "HSE06, relaxed": 0.32}, "barrier's_range_across_methods": {"eV": 0.09, "percent_of_their_mean": 27}, "zero-point_change_eV": -0.14, "rates": {"100 °C": {"prefactor_THz": 2100.0, "log10_of_the_rate_per_second": {"r²SCAN": 11.4, "HSE06": 11.0, "DD-PBE0": 10.8, "HISS": 10.1, "HSE06, relaxed": 10.9}, "range_in_decades": 1.2, "H's_rate_over_D's": 3.2}, "250 °C": {"prefactor_THz": 720.0, "log10_of_the_rate_per_second": {"r²SCAN": 12.0, "HSE06": 11.8, "DD-PBE0": 11.6, "HISS": 11.2, "HSE06, relaxed": 11.7}, "range_in_decades": 0.9, "H's_rate_over_D's": 2.4}, "400 °C": {"prefactor_THz": 410.0, "log10_of_the_rate_per_second": {"r²SCAN": 12.4, "HSE06": 12.2, "DD-PBE0": 12.1, "HISS": 11.7, "HSE06, relaxed": 12.2}, "range_in_decades": 0.7, "H's_rate_over_D's": 2.0}}}, {"hop": "the proton moves to another O", "saddles_on_the_way": 2, "at_the_highest": "H turns on its O", "H_moves_Å": [3.3], "film's_change": {"furthest_move": "Ga by 0.61 Å", "move_over_0.5_Å": "1 Ga and 1 O", "bonds_broken": "1 Ga–O"}, "saddle": {"its_unstable_mode_moves_most": "H", "hydrogen": [{"nearest_O_Å": 0.968, "next_O_Å": 2.35, "between_those_O_Å": 3.28, "nearest_O's_metals": "Ga at 1.90 Å (4 O), In at 2.30 Å (6 O)", "Bader_charge_e": 0.54}], "atoms_within_3.5_Å_of_the_moving_H_xyz": "H 0.00 0.00 0.00; O 0.08 0.84 0.47; Ga -1.03 -1.86 0.10; Ga 1.96 1.05 0.19; O -0.43 -1.55 -1.72; O -2.44 -0.43 -0.38; In -1.83 1.67 -0.51; O 0.73 -2.38 0.45; O 2.62 -0.39 -0.74; O -1.49 -1.34 1.92; O -0.84 1.63 -2.41; In 1.60 -2.20 -1.51; In -1.03 1.51 2.82; O 2.17 2.62 -0.66; O 2.72 1.22 1.82", "imaginary_wavenumber_cm⁻¹": 315}, "end": {"hydrogen_is": "a hydroxyl", "hydrogen": [{"nearest_O_Å": 0.977, "next_O_Å": 1.97, "between_those_O_Å": 2.82, "nearest_O's_metals": "Ga at 1.92 Å (4 O), In at 2.36 Å (6 O), In at 2.51 Å (5 O)", "Bader_charge_e": 0.6}]}, "end_over_the_start_eV": {"r²SCAN": 1.02, "HSE06": 1.0, "DD-PBE0": 1.0, "HISS": 1.02, "HSE06, relaxed": 1.0}, "barrier_eV": {"r²SCAN": 1.41, "HSE06": 1.4, "DD-PBE0": 1.4, "HISS": 1.4, "HSE06, relaxed": 1.41}, "barrier's_range_across_methods": {"eV": 0.02, "percent_of_their_mean": 1}, "zero-point_change_eV": 0.0, "rates": {"100 °C": {"prefactor_THz": 2.7, "log10_of_the_rate_per_second": {"r²SCAN": -6.6, "HSE06": -6.5, "DD-PBE0": -6.4, "HISS": -6.4, "HSE06, relaxed": -6.6}, "range_in_decades": 0.2, "H's_rate_over_D's": 1.2}, "250 °C": {"prefactor_THz": 3.1, "log10_of_the_rate_per_second": {"r²SCAN": -1.1, "HSE06": -1.0, "DD-PBE0": -1.0, "HISS": -1.0, "HSE06, relaxed": -1.1}, "range_in_decades": 0.2, "H's_rate_over_D's": 1.2}, "400 °C": {"prefactor_THz": 3.3, "log10_of_the_rate_per_second": {"r²SCAN": 1.9, "HSE06": 2.0, "DD-PBE0": 2.1, "HISS": 2.1, "HSE06, relaxed": 2.0}, "range_in_decades": 0.1, "H's_rate_over_D's": 1.2}}}, {"hop": "the proton moves to another O", "saddles_on_the_way": 1, "H_moves_Å": [4.65], "film's_change": {"furthest_move": "O by 0.70 Å", "move_over_0.5_Å": "2 O", "bonds_broken": "1 In–O and 1 Zn–O", "bonds_made": "1 In–O and 1 Zn–O"}, "saddle": {"its_unstable_mode_moves_most": "H", "hydrogen": [{"nearest_O_Å": 0.997, "next_O_Å": 1.66, "between_those_O_Å": 2.57, "nearest_O's_metals": "Zn at 2.04 Å (5 O), In at 2.12 Å (5 O), In at 2.27 Å (6 O)", "Bader_charge_e": 0.58}], "atoms_within_3.5_Å_of_the_moving_H_xyz": "H 0.00 0.00 0.00; O -0.84 -0.53 0.08; O 1.00 1.00 -0.86; Ga 0.87 1.60 1.03; In 0.14 -1.86 -1.24; In -1.70 1.04 -1.32; O -0.96 2.21 0.38; O 2.31 0.44 1.29; O -0.65 -0.42 -2.73; Zn -2.47 -1.74 0.27; O 0.01 1.47 2.78; In 3.05 0.36 -0.73; Zn 0.91 0.92 -2.92; O 2.18 -1.85 -1.46; O 0.71 -3.16 0.71", "imaginary_wavenumber_cm⁻¹": 208}, "end": {"hydrogen_is": "a hydroxyl", "hydrogen": [{"nearest_O_Å": 0.976, "next_O_Å": 1.96, "between_those_O_Å": 2.92, "nearest_O's_metals": "Zn at 2.03 Å (5 O), In at 2.14 Å (6 O)", "Bader_charge_e": 0.6}]}, "end_over_the_start_eV": {"r²SCAN": 0.68, "HSE06": 0.72, "DD-PBE0": 0.74, "HISS": 0.79, "HSE06, relaxed": 0.73}, "barrier_eV": {"r²SCAN": 1.52, "HSE06": 1.54, "DD-PBE0": 1.54, "HISS": 1.58, "HSE06, relaxed": 1.54}, "barrier's_range_across_methods": {"eV": 0.06, "percent_of_their_mean": 4}, "zero-point_change_eV": -0.03, "rates": {"100 °C": {"prefactor_THz": 23.0, "log10_of_the_rate_per_second": {"r²SCAN": -7.2, "HSE06": -7.4, "DD-PBE0": -7.5, "HISS": -8.0, "HSE06, relaxed": -7.5}, "range_in_decades": 0.7, "H's_rate_over_D's": 1.4}, "250 °C": {"prefactor_THz": 19.0, "log10_of_the_rate_per_second": {"r²SCAN": -1.4, "HSE06": -1.5, "DD-PBE0": -1.6, "HISS": -1.9, "HSE06, relaxed": -1.6}, "range_in_decades": 0.5, "H's_rate_over_D's": 1.3}, "400 °C": {"prefactor_THz": 17.0, "log10_of_the_rate_per_second": {"r²SCAN": 1.8, "HSE06": 1.7, "DD-PBE0": 1.7, "HISS": 1.4, "HSE06, relaxed": 1.7}, "range_in_decades": 0.4, "H's_rate_over_D's": 1.3}}}]}, {"charge": "−1", "start": {"hydrogen_is": "H on metal", "hydrogen": [{"nearest_O_Å": 2.514, "its_metals": "In at 1.92 Å (5 O), In at 1.92 Å (5 O)", "Bader_charge_e": -0.47}]}, "search": "61 relaxations at neighbouring places, 20 NEBs and 29 saddles", "ionising": "It can give electrons to the conduction band, as it becomes a hydroxyl. In r²SCAN the lowest such way found has its top 1.08 eV over the start. That is only an upper bound, and has no rate, since the band lies well over its true edge at this k-point.", "hops": [{"hop": "from H on metal to a hydroxyl", "saddles_on_the_way": 1, "H_moves_Å": [2.66], "film's_change": {"furthest_move": "In by 0.90 Å", "move_over_0.5_Å": "1 In", "bonds_broken": "2 In–O", "bonds_made": "1 In–O"}, "saddle": {"its_unstable_mode_moves_most": "H", "hydrogen": [{"nearest_O_Å": 1.397, "next_O_Å": 2.61, "between_those_O_Å": 3.2, "nearest_O's_metals": "Ga at 1.83 Å (4 O), Ga at 2.15 Å (5 O), In at 2.23 Å (5 O)", "its_metals": "In at 1.96 Å (4 O), In at 2.07 Å (5 O)", "Bader_charge_e": -0.04}], "atoms_within_3.5_Å_of_the_moving_H_xyz": "H 0.00 0.00 0.00; O 0.34 -1.21 -0.60; In -0.25 1.56 1.16; In -0.62 0.27 -1.96; Ga 0.36 -2.48 0.71; O 2.34 0.84 0.82; O -0.25 -0.07 2.65; O 1.22 1.43 -2.11; In -2.23 -0.54 1.72; O -2.59 -0.29 -1.24; Ga 2.24 2.04 -0.68; O -1.26 -2.42 1.55; O -2.59 1.51 1.05; O 0.90 3.07 0.22; O -0.11 -1.37 -3.12; In 1.90 -0.40 2.82; O 1.86 -2.34 1.76; Ga 0.58 -2.76 -2.07", "imaginary_wavenumber_cm⁻¹": 1235}, "end": {"hydrogen_is": "a hydroxyl", "hydrogen": [{"nearest_O_Å": 0.989, "next_O_Å": 1.78, "between_those_O_Å": 2.72, "nearest_O's_metals": "Ga at 1.86 Å (4 O), Ga at 2.32 Å (5 O), In at 2.37 Å (5 O)", "Bader_charge_e": 0.62}], "trapped_electrons": {"of_the_highest_filled_level": "In with 4 O has 20% (and gains 0.63 e), In with 5 O has 15% (and gains 0.36 e)", "closest_of_those_metals": "In–In at 3.01 Å, against 3.82 in the perfect film"}}, "end_over_the_start_eV": {"r²SCAN": -0.5, "HSE06": -0.51, "DD-PBE0": -0.44, "HISS": -0.22, "HSE06, relaxed": -0.52}, "barrier_eV": {"r²SCAN": 1.06, "HSE06": 1.11, "DD-PBE0": 1.16, "HISS": 1.38, "HSE06, relaxed": 1.11}, "barrier's_range_across_methods": {"eV": 0.32, "percent_of_their_mean": 28}, "zero-point_change_eV": -0.09, "rates": {"100 °C": {"prefactor_THz": 830.0, "log10_of_the_rate_per_second": {"HSE06": 0.0, "DD-PBE0": -0.8, "HISS": -3.7, "HSE06, relaxed": -0.1}, "range_in_decades": 3.7, "H's_rate_over_D's": 3.5}, "250 °C": {"prefactor_THz": 270.0, "log10_of_the_rate_per_second": {"HSE06": 3.8, "DD-PBE0": 3.2, "HISS": 1.2, "HSE06, relaxed": 3.7}, "range_in_decades": 2.6, "H's_rate_over_D's": 2.1}, "400 °C": {"prefactor_THz": 170.0, "log10_of_the_rate_per_second": {"HSE06": 6.0, "DD-PBE0": 5.5, "HISS": 3.9, "HSE06, relaxed": 5.9}, "range_in_decades": 2.0, "H's_rate_over_D's": 1.7}}, "notes": ["At the saddle, in r²SCAN, the highest filled level lies over the conduction edge or within 0.3 eV of it, so in a larger cell the band may take its electrons.", "At the end, in r²SCAN, the highest filled level lies over the conduction edge or within 0.3 eV of it, so in a larger cell the band may take its electrons."]}, {"hop": "H moves among the metals", "saddles_on_the_way": 3, "H_moves_Å": [5.35], "film's_change": {"furthest_move": "O by 1.40 Å", "move_over_0.5_Å": "3 O and 1 Zn", "bonds_broken": "2 Ga–O and 2 Zn–O", "bonds_made": "2 In–O"}, "saddle": {"its_unstable_mode_moves_most": "H", "hydrogen": [{"nearest_O_Å": 2.187, "its_metals": "Ga at 1.70 Å (4 O), In at 2.11 Å (5 O)", "Bader_charge_e": -0.46}], "atoms_within_3.5_Å_of_the_moving_H_xyz": "H 0.00 0.00 0.00; Ga 1.14 0.43 1.18; In -1.71 1.01 0.72; O -0.81 0.25 -2.02; Ga 1.01 0.58 -1.89; O -0.42 0.29 2.17; O 2.06 0.92 -0.41; O -2.18 -1.42 -0.08; Ga -1.50 -1.55 -2.05; O -0.83 2.89 0.43; O 2.27 -0.97 1.86; O -0.01 -2.65 -1.69", "imaginary_wavenumber_cm⁻¹": 179}, "end": {"hydrogen_is": "H on metal", "hydrogen": [{"nearest_O_Å": 2.418, "its_metals": "Zn at 1.74 Å (4 O), Ga at 1.96 Å (4 O)", "Bader_charge_e": -0.49}]}, "end_over_the_start_eV": {"r²SCAN": 0.5, "HSE06": 0.52, "DD-PBE0": 0.52, "HISS": 0.51, "HSE06, relaxed": 0.51}, "barrier_eV": {"r²SCAN": 1.27, "HSE06": 1.27, "DD-PBE0": 1.28, "HISS": 1.32, "HSE06, relaxed": 1.26}, "barrier's_range_across_methods": {"eV": 0.07, "percent_of_their_mean": 5}, "zero-point_change_eV": -0.02, "rates": {"100 °C": {"prefactor_THz": 34.0, "log10_of_the_rate_per_second": {"r²SCAN": -3.6, "HSE06": -3.6, "DD-PBE0": -3.7, "HISS": -4.3, "HSE06, relaxed": -3.4}, "range_in_decades": 0.9, "H's_rate_over_D's": 1.0}, "250 °C": {"prefactor_THz": 35.0, "log10_of_the_rate_per_second": {"r²SCAN": 1.3, "HSE06": 1.4, "DD-PBE0": 1.3, "HISS": 0.8, "HSE06, relaxed": 1.4}, "range_in_decades": 0.6, "H's_rate_over_D's": 1.1}, "400 °C": {"prefactor_THz": 36.0, "log10_of_the_rate_per_second": {"r²SCAN": 4.1, "HSE06": 4.1, "DD-PBE0": 4.0, "HISS": 3.7, "HSE06, relaxed": 4.2}, "range_in_decades": 0.5, "H's_rate_over_D's": 1.1}}}]}], "note_on_the_runs": "A run of rough relaxations has up to four, with the time of all and the steps of the longest.", "run_times": ["rough r²SCAN relaxations of a search, in our DFT code, 22 runs (175 atoms): 182 to 2,415 s each on 4 vCPUs (AMD EPYC, Intel Xeon).", "rough r²SCAN bands, with their saddles and descents, in our DFT code, 54 runs (175 atoms): 214 to 8,056 s each on 4 vCPUs (AMD EPYC, Intel Xeon).", "r²SCAN saddle search and single point, in our DFT code, 6 runs (175 atoms): 263 to 1,674 s each on 8 vCPUs (AMD EPYC, Intel Xeon).", "single points in HSE06, DD-PBE0, HISS, with the search for lower states, in our DFT code, 10 runs (175 atoms): 40 to 103 s each on one H100.", "HSE06 saddle search and single point, in our DFT code, 5 runs (175 atoms): 29 to 47 s each on one H100.", "r²SCAN relaxation and single point, in our DFT code, 5 runs (175 atoms): 213 to 347 s each on 8 vCPUs (AMD EPYC, Intel Xeon).", "HSE06 relaxation and single point, in our DFT code, 5 runs (175 atoms): 24 to 29 s each on one H100.", "the whole cell's rough r²SCAN force constants, by finite differences, in our DFT code, 7 runs (175 atoms): 195 to 290 s each on one H100."]}